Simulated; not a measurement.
{"formula": "Zr5Si3B", "space_group": "P6_3/mcm", "property": "electric field gradients and quadrupole couplings", "method": {"name": "r²SCAN", "program": "dft", "known_error": "In our tests on 74 crystals, 83 quadrupole couplings of various elements lay typically 10% from the measured ones, and within 25% four times in five, though small ones can be far off."}, "notes": ["The gradients are for atoms at rest. Vzz is the tensor's principal value of largest size. A coupling is the size of eQVzz/h, for the isotope's tabulated quadrupole moment Q (Stone, IAEA, INDC(NDS)-0833, 2021). A site's number counts its element's sites in the structure's order."], "caution": "Some of these results are doubtful; see the notes after them.", "structure": {"cell": {"a": 8.059, "c": 5.614}, "sites": [["Zr", "4d", "1/3", "2/3", 0], ["Zr", "6g", 0.2442, 0, 0.25], ["Si", "6g", 0.6037, 0, 0.25], ["B", "2b", 0, 0, 0]], "relaxed_in": "r²SCAN", "starting_structure": "a guess, made by putting other elements into another crystal's structure, and relaxing or resizing it with learned potentials"}, "values": {"sites": {"Zr1": {"Vzz_1e21_V_per_m2": 0.33, "asymmetry": 0.0, "isotope": "91Zr", "quadrupole_coupling_size_MHz": 1.4, "highest_NQR_line_MHz": 0.419}, "Zr2": {"Vzz_1e21_V_per_m2": -4.43, "asymmetry": 0.16, "isotope": "91Zr", "quadrupole_coupling_size_MHz": 18.8, "highest_NQR_line_MHz": 5.62}, "Si": {"Vzz_1e21_V_per_m2": 3.01, "asymmetry": 0.98}, "B": {"Vzz_1e21_V_per_m2": 0.62, "asymmetry": 0.0, "Vzz_axis": "along c", "isotope": "11B", "quadrupole_coupling_size_MHz": 0.613, "highest_NQR_line_MHz": 0.307}}}, "ground_state": {"method": "r²SCAN", "program": "dft", "energy_above_hull_meV_per_atom": 79, "magnetic_order": "none"}, "notes_on_the_results": {"notes": ["By Löwdin's projections, B's p orbital along the axis of Vzz holds 0.77 electrons, and the two across it 0.89 each on average. These counts move charge from anions to cations, so they compare only between sites with like neighbours, and to about 0.03 electron. In our tests an imbalance of under 0.2 electron followed the gradient poorly.", "At Zr1, Zr2 and Si, a coarser mesh of k-points may change the gradient by up to a quarter, or by 0.04 × 10²¹ V/m² where it is small.", "Where the asymmetry is near 1, Vzz's sign and axis say little."]}, "run_times": {"this_property": ["r²SCAN single point with electric field gradients (18 atoms, 768 k-points): 6 s on 16 vCPUs (AMD EPYC).", "r²SCAN single point with electric field gradients (18 atoms, 324 k-points): 28 s on 4 vCPUs (Intel Xeon).", "r²SCAN single point (18 atoms, 324 k-points): 39 s on 4 vCPUs (Intel Xeon).", "Together these used 6.1 vCPU-minutes."]}}